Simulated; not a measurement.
{"property": "how strain changes a hop's barrier", "host": "α-Al2O3", "formula": "Al2O3", "defect": "S on a site of O paired with a vacancy of O", "symbol": "S_O–v_O", "method": "Plane-wave PAW DFT, in a supercell of 190 sites with one k-point away from Γ, Gaussian smearing of 0.01 eV and no symmetry, at 0 K and without vibrations, dispersion or spin–orbit coupling. The starts are the lowest form and the highest saddle of the lowest path for long-range travel that a search with elastic bands had found in r²SCAN, without strain and with an older build. That path keeps the vacancy within 4.0 Å of the guest. r²SCAN relaxed the atoms to 0.005 eV/Å without strain, and to 0.01 at each strain of the series. The saddle, to twice those forces, came from a minimum-mode search that tested its curvature and order once but not its ends, and was mostly followed by relaxations across that mode and our own Newton steps along it. HSE06 and PBEsol each moved the atoms again, without strain. Each method has its own lattice and elastic constants, and its cutoff's middle is 570 eV in r²SCAN, 510 eV in HSE06 and 510 eV in PBEsol. Each relaxed cell was searched for lower electronic states. A strained one starts from the unstrained structure and magnetic order, so another form may come lower under strain. Dipoles come from the stress less the perfect supercell's, averaged over the defect's own symmetry. Charged formation energies have Kumagai and Oba's correction, with r²SCAN's static permittivity and its slope in the strain. Their dipoles take the band edge's own slope, in place of the program's estimated offset. A barrier is a plain difference of energies.", "known_error": "This kind missed its check against measurements. The main methods missed five measured migration volumes, all small, by 93% of their mean size on average. Only one was in a host with a gap, germanium, where r²SCAN has the right sign but over twice the size. No saddle's anisotropy was checked. A migration volume can depend on the supercell's size, mostly in oxides and Ge. In r²SCAN a larger supercell changed 13 of 77 migration volumes by over 10% and 0.5 Å³, with a median of 19% among those. Ten of them were among the 32 in oxides, and two among the five in Ge.", "definitions": "Strain and stress are positive in tension. The conventional cell's a lies along x and its b in the plane of x and y, and tensors are listed as xx, yy, zz, yz, xz and xy. The elastic dipole is minus the formation energy's slope in the strain, with the atoms' chemical potentials fixed. The relaxation volume is that energy's slope in the pressure, where 1 Å³ is 6.24 meV/GPa. It's the crystal's change of volume at a fixed number of sites. An atom's listed neighbours are only its nearest, and may leave out bonds that are over about a tenth longer. So these volumes and the series leave out the new site that a vacancy's atom may take elsewhere, which its formation volume and enthalpy would include. A charged defect's values depend on where its electrons go, and have the Fermi level tied to the valence band's top unless they name the conduction band. Where a strain splits either edge, dipoles and slopes take its mean. The barrier is the saddle's energy over the lowest form's, which needn't lie beside it, and leaves out the defect's formation. The migration dipole is the saddle's less the mean over the lowest form's orientations, and a positive migration volume means that pressure raises the barrier. Under biaxial strain the crystal is a film on the named plane with a free face, and under uniaxial stress a bar along the named direction with free sides, both by linear elasticity. Slopes are for the printed orientation under each equivalent plane or direction. The series takes at each sign the one that lowers the energy most, as if the defect could turn, and does so for the form and the saddle separately, so it gives the easiest copy of this hop, which needn't be enough for long-range travel. The barrier's slopes hold only while a strain splits the lowest form's orientations by less than kT.", "notes": ["Another saddle on the path lay within 0.15 eV of this one, and could become the highest under strain.", "Another form lay within 0.15 eV of the lowest, and could fall below it under strain.", "This charge needn't be the stable one at a given Fermi level."], "host_crystal": {"space_group": "R-3c", "a_b_c_Å": {"r²SCAN": [4.759, 4.759, 12.996], "HSE06": [4.753, 4.753, 12.98], "PBEsol": [4.774, 4.774, 13.014]}, "volume_per_atom_Å3": {"r²SCAN": 8.5, "HSE06": 8.46, "PBEsol": 8.56}, "bulk_modulus_GPa": {"r²SCAN": 255, "HSE06": 258, "PBEsol": 242}, "elastic_constants_in_r²SCAN_GPa": {"C11": 499, "C12": 162, "C13": 119, "C14": 22, "C24": -22, "C33": 503, "C44": 150, "C56": 22, "C66": 168}, "band_gap_eV": {"r²SCAN": 7.15, "HSE06": 8.17, "PBEsol": 6.04}, "gap_under_pressure_meV_per_GPa": {"r²SCAN": 49.6, "HSE06": 51.3, "PBEsol": 49.4}}, "lowest_form": {"charge": 2, "net_spin_μB": 0, "structure_in_r²SCAN": {"point_group_within_0.1_Å": "1", "in_words": "One S lies between the sites, with 3 Al at 2.10 to 2.24 Å and 1 O at 2.52 Å. A site of O, which in the perfect crystal has 4 neighbours at a mean 1.91 Å, is empty, with 4 Al at 2.05 to 2.28 Å from its middle. A site of O, which in the perfect crystal has 4 neighbours at a mean 1.91 Å, is empty, with 4 Al at 2.08 to 2.30 Å from its middle. The host's other largest moves are Al by 0.56 Å and Al by 0.34 Å.", "nearest_atoms_Å": ["S -0.16 0.17 -0.20", "Al -2.29 0.00 -2.33", "Al 0.04 1.51 2.10", "Al 0.33 1.49 -1.91", "Al 0.50 -1.82 -0.33", "Al -2.26 -0.10 0.54", "Al 0.01 -1.52 2.61", "Al 2.83 0.02 0.15", "O -1.62 1.54 1.32"]}, "Bader_charges_and_volumes_in_r²SCAN": "S -1.64 e and 22.2 Å³; the perfect host's Al +2.60 e and 3.1 Å³; the perfect host's O -1.73 e and 12.1 Å³", "elastic_dipole_eV": {"r²SCAN": [25.9, 21.5, 30.2, -2.9, -15.3, 0.2], "HSE06": [25.5, 21.2, 29.7, -2.8, -15.2, 0.3], "PBEsol": [22.9, 20.3, 28.5, -2.7, -13.8, 0.2]}, "relaxation_volume_Å3": {"r²SCAN": 16.3, "HSE06": 15.9, "PBEsol": 15.9}, "relaxation_volume_with_the_Fermi_level_at_the_conduction_band_Å3": {"r²SCAN": 32.2, "HSE06": 32.4, "PBEsol": 31.8}}, "saddle": {"charge": 2, "net_spin_μB": 0, "structure_in_r²SCAN": {"point_group_within_0.1_Å": "-1", "in_words": "One S lies between the sites, with 2 Al at 2.06 Å. A site of O, which in the perfect crystal has 4 neighbours at a mean 1.91 Å, is empty, with 2 Al at 2.01 to 2.11 Å and 2 Al at 2.42 to 2.46 Å from its middle. A second has the same distances. The host's other largest moves are Al by 0.70 Å, Al by 0.70 Å, O by 0.34 Å and O by 0.34 Å.", "nearest_atoms_Å": ["S 0.00 0.00 0.00", "Al -1.28 -2.17 2.00", "Al 1.28 2.17 -2.00", "Al -1.59 1.23 0.43", "Al 1.59 -1.23 -0.43", "Al -1.35 0.62 -2.44", "Al 1.35 -0.62 2.44", "O -2.16 -0.62 -1.32", "O 2.16 0.62 1.32"]}, "Bader_charges_and_volumes_in_r²SCAN": "S -1.61 e and 24.0 Å³", "elastic_dipole_eV": {"r²SCAN": [34.7, 32.7, 30.7, 8.0, 2.7, -2.9], "HSE06": [34.5, 32.2, 30.1, 7.6, 2.6, -2.8], "PBEsol": [32.8, 29.7, 28.8, 7.1, 2.1, -3.0]}, "relaxation_volume_Å3": {"r²SCAN": 20.5, "HSE06": 20.0, "PBEsol": 20.1}, "relaxation_volume_with_the_Fermi_level_at_the_conduction_band_Å3": {"r²SCAN": 36.4, "HSE06": 36.4, "PBEsol": 36.0}}, "hop": {"largest_moves_between_its_ends": "S by (-0.7, -1.2, 1.9) Å", "barrier_eV": {"r²SCAN": 2.34, "HSE06": 2.35, "PBEsol": 2.28}, "migration_dipole_eV": {"r²SCAN": [11.1, 9.0, 0.4, 8.0, 2.7, -2.9], "HSE06": [11.2, 8.8, 0.4, 7.6, 2.6, -2.8], "PBEsol": [11.2, 8.1, 0.4, 7.1, 2.1, -3.0]}, "migration_volume_Å3": {"r²SCAN": 4.2, "HSE06": 4.1, "PBEsol": 4.2}, "slopes_of_the_barrier": {"meV_per_%_of_biaxial_strain": {"(0 0 1)": {"r²SCAN": -198, "HSE06": -198, "PBEsol": -191}}, "meV_per_%_of_strain_under_uniaxial_stress": {"[1 0 0]": {"r²SCAN": -68, "HSE06": -71, "PBEsol": -75}, "[0 1 0]": {"r²SCAN": -108, "HSE06": -105, "PBEsol": -101}, "[1 1 0]": {"r²SCAN": -34, "HSE06": -33, "PBEsol": -26}}}, "classical_rates_with_an_assumed_prefactor_of_1e13_per_s": {"at_400_°C": {"log10_of_hops_per_s": {"r²SCAN": -4.5, "HSE06": -4.6, "PBEsol": -4.1}, "factor_at_1_GPa_of_pressure": {"r²SCAN": 0.64, "HSE06": 0.64, "PBEsol": 0.64}, "range_of_the_methods_in_decades": 0.5}, "at_1000_°C": {"log10_of_hops_per_s": {"r²SCAN": 3.7, "HSE06": 3.7, "PBEsol": 4.0}, "factor_at_1_GPa_of_pressure": {"r²SCAN": 0.79, "HSE06": 0.79, "PBEsol": 0.79}, "range_of_the_methods_in_decades": 0.3}}}, "agreement_of_the_methods": "Each of the defect's volumes and slopes has 3 methods. Of the 9 that aren't close to zero, they agree on every sign, and their range is a median 2% of the largest size.", "series_in_r²SCAN": {"hydrostatic_pressure": {"volume_change_%": [-1.5, 0.0, 1.5], "pressure_GPa": [3.96, 0.0, -3.71], "lowest_form": {"mean_distance_from_S_to_its_3_nearest_Al_Å": [2.179, 2.186, 2.193], "mean_distance_from_an_empty_site_of_O_to_its_neighbours_Å": [2.146, 2.163, 2.179]}, "saddle": {"mean_distance_from_S_to_its_2_nearest_Al_Å": [2.049, 2.056, 2.064], "mean_distance_from_an_empty_site_of_O_to_its_neighbours_Å": [2.235, 2.249, 2.263]}, "barrier_eV": [2.441, 2.34, 2.242]}, "biaxial_strain_on_(0 0 1)": {"strain_%": [-2.0, -1.0, 0.0, 1.0, 2.0], "stress_GPa": [-12.97, -6.27, 0.0, 5.85, 11.31], "volume_change_per_unit_strain": 1.53, "lowest_form": {"mean_distance_from_S_to_its_3_nearest_Al_Å": [2.166, 2.175, 2.186, 2.198, 2.211], "mean_distance_from_an_empty_site_of_O_to_its_neighbours_Å": [2.13, 2.147, 2.163, 2.178, 2.195]}, "saddle": {"mean_distance_from_S_to_its_2_nearest_Al_Å": [2.035, 2.045, 2.056, 2.068, 2.081], "mean_distance_from_an_empty_site_of_O_to_its_neighbours_Å": [2.223, 2.236, 2.249, 2.263, 2.277]}, "barrier_eV": [2.755, 2.543, 2.34, 2.146, 1.96]}, "uniaxial_stress_along_[1 0 0]_unless_another_is_named": {"strain_%": [-1.0, 0.0, 1.0], "stress_GPa": [-4.31, 0.0, 4.23], "volume_change_per_unit_strain": 0.54, "lowest_form": {"direction": ["[0 1 0]", null, "[1 0 0]"], "mean_distance_from_S_to_its_3_nearest_Al_Å": [2.186, 2.186, 2.193], "mean_distance_from_an_empty_site_of_O_to_its_neighbours_Å": [2.163, 2.163, 2.173]}, "saddle": {"direction": ["[1 1 0]", null, "[0 1 0]"], "mean_distance_from_S_to_its_2_nearest_Al_Å": [2.051, 2.056, 2.058], "mean_distance_from_an_empty_site_of_O_to_its_neighbours_Å": [2.244, 2.249, 2.252]}, "barrier_eV": [2.414, 2.34, 2.271]}}, "run_times": ["r²SCAN relaxation and search for lower states of the perfect supercell, in the DFT code (190 atoms): 118 s on 8 vCPUs (AMD EPYC).", "r²SCAN relaxation and search for lower states, in the DFT code (189 atoms): 189 s on 8 vCPUs (AMD EPYC).", "r²SCAN relaxations and searches for lower states under strain of the perfect supercell, in the DFT code, 5 runs (190 atoms): 191 to 291 s each on 8 vCPUs (AMD EPYC).", "r²SCAN relaxations and searches for lower states under strain, in the DFT code (189 atoms): 1,229 s on 8 vCPUs (Intel Xeon).", "r²SCAN saddle search and search for lower states, in the DFT code (189 atoms): 384 s on 8 vCPUs (AMD EPYC).", "r²SCAN saddle searches and searches for lower states under strain, in the DFT code (189 atoms): 2,973 s on 8 vCPUs (Intel Xeon).", "HSE06 relaxation and search for lower states of the perfect supercell, in the DFT code (190 atoms): 35 s on one H200.", "HSE06 relaxation and search for lower states, in the DFT code (189 atoms): 30 s on one H100.", "HSE06 saddle search and search for lower states, in the DFT code (189 atoms): 24 s on one H100.", "PBEsol relaxation and search for lower states of the perfect supercell, in the DFT code (190 atoms): 55 s on 8 vCPUs (AMD EPYC).", "PBEsol relaxation and search for lower states, in the DFT code (189 atoms): 332 s on 8 vCPUs (Intel Xeon).", "PBEsol saddle search and search for lower states, in the DFT code (189 atoms): 502 s on 8 vCPUs (Intel Xeon)."]}